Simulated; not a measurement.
{"formula": "Ca2Sn3", "space_group": "P4/mbm", "property": "electric field gradients and quadrupole couplings", "method": {"name": "r²SCAN", "program": "dft", "known_error": "In our tests on 74 crystals, 83 quadrupole couplings of various elements lay typically 10% from the measured ones, and within 25% four times in five, though small ones can be far off."}, "notes": ["The gradients are for atoms at rest. Vzz is the tensor's principal value of largest size. A coupling is the size of eQVzz/h, for the isotope's tabulated quadrupole moment Q (Stone, IAEA, INDC(NDS)-0833, 2021). A site's number counts its element's sites in the structure's order.", "Spin–orbit coupling is left out, which can move the gradients at and beside Sn. In our tests it moved some heavy elements' by next to nothing, and Bi's in Bi₂Se₃ by over half."], "caution": "Some of these results are doubtful; see the notes after them.", "structure": {"cell": {"a": 7.899, "c": 4.682}, "sites": [["Ca", "4g", 0.1736, 0.6736, 0], ["Sn", "2b", 0, 0, 0.5], ["Sn", "4h", 0.3716, 0.8716, 0.5]], "relaxed_in": "r²SCAN", "starting_structure": "a calculated one from the Alexandria database"}, "values": {"sites": {"Ca": {"Vzz_1e21_V_per_m2": 1.75, "asymmetry": 0.5, "Vzz_axis": "at right angles to c", "isotope": "43Ca", "quadrupole_coupling_size_MHz": 1.72, "highest_NQR_line_MHz": 0.359}, "Sn1": {"Vzz_1e21_V_per_m2": -15.1, "asymmetry": 0.0}, "Sn2": {"Vzz_1e21_V_per_m2": -18.6, "asymmetry": 0.25}}}, "ground_state": {"method": "r²SCAN", "program": "dft", "energy_above_hull_meV_per_atom": 53, "magnetic_order": "none"}, "notes_on_the_results": {"notes": ["At Sn1 and Sn2, a coarser mesh of k-points may change the gradient by up to a quarter, or by 0.04 × 10²¹ V/m² where it is small."]}, "run_times": {"this_property": ["r²SCAN single point with electric field gradients, 2 runs (10 atoms): 11 s (1,408 k-points) and 11 s (648 k-points) on 16 vCPUs (AMD EPYC)."]}}